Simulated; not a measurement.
{"formula": "Ra5SrS6", "space_group": "C2/m", "property": "electric field gradients and quadrupole couplings", "method": {"name": "r²SCAN+rVV10", "program": "dft", "known_error": "In our tests on 74 crystals, 83 quadrupole couplings of various elements lay typically 10% from the measured ones, and within 25% four times in five, though small ones can be far off."}, "notes": ["The gradients are for atoms at rest. Vzz is the tensor's principal value of largest size. A coupling is the size of eQVzz/h, for the isotope's tabulated quadrupole moment Q (Stone, IAEA, INDC(NDS)-0833, 2021). A site's number counts its element's sites in the structure's order.", "The values leave out spin–orbit coupling.", "The remaining notes are on the crystal's structure and ground state.", "Nearly all the compounds of Ra from which the hull is built are copies of like elements' compounds, so a missing competing phase is likelier than usual.", "The gap in r²SCAN+rVV10 is typically 20 to 30% too narrow, by our tests.", "With spin–orbit coupling a gap in r²SCAN+rVV10 is usually too narrow, so it needn't be nearer the real one than the gap without."], "caution": "Some of these results are doubtful; see the notes after them.", "values": {"sites": {"Ra1": {"Vzz_1e21_V_per_m2": -12.3, "asymmetry": 0.84}, "Ra2": {"Vzz_1e21_V_per_m2": -7.2, "asymmetry": 0.36}, "Ra3": {"Vzz_1e21_V_per_m2": 5.94, "asymmetry": 0.03}, "Sr": {"Vzz_1e21_V_per_m2": -0.23, "asymmetry": 0.68, "isotope": "87Sr", "quadrupole_coupling_size_MHz": 1.69, "highest_NQR_line_MHz": 0.272}, "S1": {"Vzz_1e21_V_per_m2": 1.45, "asymmetry": 0.37, "Vzz_axis": "along its bonds to Ra and Sr", "isotope": "33S", "quadrupole_coupling_size_MHz": 2.44, "highest_NQR_line_MHz": 1.25}, "S2": {"Vzz_1e21_V_per_m2": 1.46, "asymmetry": 0.2, "Vzz_axis": "along its bonds to Ra and Sr", "isotope": "33S", "quadrupole_coupling_size_MHz": 2.44, "highest_NQR_line_MHz": 1.23}}}, "structure": {"cell": {"a": 7.961, "b": 13.779, "c": 7.949, "beta": 109.51}, "sites": [["Ra", "2a", 0, 0, 0], ["Ra", "4g", 0, 0.3326, 0], ["Ra", "4h", 0, 0.1664, 0.5], ["Sr", "2d", 0, 0.5, 0.5], ["S", "4i", 0.2613, 0, 0.7432], ["S", "8j", 0.2405, 0.3401, 0.7421]], "relaxed_in": "r²SCAN+rVV10", "starting_structure": "a guess, made by putting other elements into another crystal's structure, with its cell estimated from like compounds, by learned potentials and a fit to DFT's volumes"}, "ground_state": {"method": "r²SCAN+rVV10", "program": "dft", "energy_above_hull_meV_per_atom": 20, "magnetic_order": "none"}, "notes_on_the_results": {"notes": ["By Löwdin's projections, S1's p orbital along the axis of Vzz holds 1.61 electrons, and the two across it 1.61 each on average; S2's p orbital along the axis of Vzz holds 1.61 electrons, and the two across it 1.62 each on average. These counts move charge from anions to cations, so they compare only between sites with like neighbours, and to about 0.03 electron. In our tests an imbalance of under 0.2 electron followed the gradient poorly.", "We haven't compared a gradient at Ra1, Ra2 and Ra3 with measurement, so the known error doesn't cover it.", "Where the asymmetry is near 1, Vzz's sign and axis say little."]}, "run_times": {"this_property": ["r²SCAN+rVV10 single point with electric field gradients (12 atoms, 96 k-points): 9 s on 16 vCPUs (AMD EPYC).", "r²SCAN+rVV10 single point (12 atoms, 96 k-points): 32 s on 16 vCPUs (Intel Xeon).", "Together these used 11 vCPU-minutes."]}}